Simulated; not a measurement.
{"formula": "LaTiSiO5", "space_group": "C2/c", "property": "band gap and magnetic moments under pressure", "method": {"name": "r²SCAN+U (U = 1.4 eV on Ti), from cells of slightly less and more volume with the shape and atoms relaxed, at 0 K", "program": "dft", "known_error": "In our tests of r²SCAN on nine mostly stiff crystals without moments, the gap's dE/d ln V was on average 1.0 eV from the measured one and its dE/dP 7 meV per GPa, though a soft crystal's error per GPa can be many times that, and those tests say nothing of a magnet's slopes."}, "notes": ["The remaining notes are on the crystal's structure and ground state.", "r²SCAN+U can choose the wrong magnetic order, or give one to a crystal that really has none.", "A U can give moments to a compound with one d electron that really has none, as it does the metal SrVO₃, and VO₂, whose ions really pair."], "caution": "Some of these results are doubtful; see the notes after them.", "structure": {"cell": {"a": 6.694, "b": 9.146, "c": 6.986, "beta": 111.29}, "sites": [["La", "4e", 0, 0.337, 0.25], ["Ti", "4a", 0, 0, 0], ["Si", "4e", 0, 0.6827, 0.25], ["O", "4e", 0, 0.0803, 0.25], ["O", "8f", 0.1101, 0.2145, 0.6234], ["O", "8f", 0.1692, 0.4257, 0.919]], "relaxed_in": "r²SCAN+U (U = 1.4 eV on Ti)", "starting_structure": "a calculated one from the Open Quantum Materials Database"}, "values": {"gap_slope_with_pressure_meV_per_GPa": -3.0, "gap_slope_with_log_volume_eV": 0.41, "least_direct_gap_slope_with_log_volume_eV": 0.41, "log_moment_slope_with_log_volume": 0.08, "hydrostatic_bulk_modulus_GPa": 138}, "ground_state": {"method": "r²SCAN+U", "program": "dft", "energy_above_hull_meV_per_atom": 0, "band_gap_eV": 2.11, "magnetic_order": "antiferromagnetic"}, "notes_on_the_results": {"notes": ["With 2% less and more volume (steps of 0.02 in ln V), and the shape and atoms relaxed, in the same magnetic order, the pressure changes by +2.90 and −2.63 GPa, which is a bulk modulus of 138 GPa. Each 1% of volume changes a by 0.44%, b by 0.16% and c by 0.43%, and the angles too.", "The r²SCAN+U gap changes by −8 meV when squeezed and by +8 meV when stretched, so dE/d ln V is 0.41 eV and dE/dP is −3.0 meV per GPa.", "The gap stays direct, so the least direct gap has nearly the same slope.", "The integral of the spin density's size, which is 0.13 μB per atom, changes by −0.17% when squeezed and by +0.16% when stretched, so d ln m/d ln V is 0.08.", "A slope of under 1 eV in the volume is within the method's error, so even its sign is unsure."]}, "run_times": {"this_property": ["r²SCAN+U relaxation in a fixed cell, 7 runs (32 atoms, 100 k-points, spin-polarised): from 38 s (2 steps) to 76 s (5 steps) on 16 vCPUs (AMD EPYC), summing to 6.7 min.", "r²SCAN+U single point with band energies, 3 runs (32 atoms, 100 k-points, bands at 35 k-points, spin-polarised): 31 to 35 s each on 16 vCPUs (AMD EPYC), summing to 1.7 min.", "Together these used 2.2 vCPU-hours."]}}